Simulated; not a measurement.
{"formula": "Sr2O(CN2)", "space_group": "R-3m", "property": "point defect", "of": {"defect": "N vacancy"}, "method": {"name": "DD-RSH-CAM supercell at one k-point, with the atoms held where r²SCAN left them after a search in PBEsol, and corrected for its size", "program": "VASP 6.6.1, with our DFT code for the band gap and the permittivities, and pydefect 0.10.1 for the correction", "known_error": "Seven anion vacancies' levels were 0.2 eV from measured ones on average."}, "notes": ["Charges from +3 to −3 were calculated, in a supercell of 48 atoms whose images lie 9.9 Å apart. There, at one mean-value k-point, away from Γ, VASP relaxed 15 defect structures with PBEsol, and then, with r²SCAN, the best at each charge that the defect held. A relaxation stops, often at its first step in the second functional, once it is predicted to gain under 4 meV more in the first or 8 meV in the second, and that gain is counted. One that runs out of steps may have up to 50 meV left. The size correction (after Kumagai and Oba) uses a static permittivity of 10.6 to 11.8 by axis.", "Only the nearest neighbours are listed, so longer bonds may be left out.", "In our tests on nine oxides of Zn, Cd or main-group metals, DD-RSH-CAM's gap was always wider than the measured one, by 0.7 eV on average. So this gap may be too wide, and levels may lie nearer one edge or both than is given.", "The remaining notes are on the crystal's structure and ground state.", "The gap in r²SCAN is typically 20 to 30% too narrow, by our tests."], "caution": "Some of these results are doubtful; see the notes after them.", "structure": {"cell": {"a": 3.806, "c": 24.217}, "sites": [["Sr", "6c", 0, 0, 0.2268], ["C", "3a", 0, 0, 0], ["O", "3b", 0, 0, 0.5], ["N", "6c", 0, 0, 0.0507]], "relaxed_in": "r²SCAN", "starting_structure": "a calculated one, made by putting other elements into a structure from the Materials Project or the Crystallography Open Database and relaxing it with the learned potential PET-OMat"}, "values": {"host_band_gap_eV": 6.39, "stable_charges": [1, 0, -1, -3], "further_charges_may_be_stable": true, "transition_levels": [{"charges": "+1/0", "above_valence_band_eV": 5.1, "below_conduction_band_eV": 1.29}, {"charges": "0/-1", "above_valence_band_eV": 5.67, "below_conduction_band_eV": 0.72}, {"charges": "-1/-3", "above_valence_band_eV": 6.17, "below_conduction_band_eV": 0.22}]}, "ground_state": {"method": "r²SCAN", "program": "our DFT code", "energy_above_hull_meV_per_atom": 27, "magnetic_order": "none"}, "notes_on_the_results": {"notes": ["VASP then ran DD-RSH-CAM on five of the defect's structures and on the perfect cell, with the atoms held. Those are the states that were stable in r²SCAN or might become so, and the hybrid hasn't tested any other charge. The valence-band top is the perfect cell's highest level, moved by r²SCAN's step from its k-point to the true top, and the gap of 6.4 eV is DD-RSH-CAM's by our DFT code. DD-RSH-CAM's share of exact exchange falls from 100% at short range to 31% at long range, which is the inverse of the crystal's electronic permittivity, and is half way between at 0.4 Å.", "As the Fermi level rises through the gap, the defect's charge goes from +1 to 0, then −1, then −3. (+1/0) lies 5.10 eV above the valence-band top and 1.29 eV below the conduction-band bottom. (0/−1) lies 5.67 eV above the valence-band top and 0.72 eV below the conduction-band bottom. (−1/−3) lies 6.17 eV above the valence-band top and 0.22 eV below the conduction-band bottom. It takes more than one electron at once, but there the charge −2 lies 0.09 eV higher, so near that a negative U isn't shown.", "Counting from the valence-band top, the study from r²SCAN's energies, in HSE06's gap of 4.9 eV, has (+1/0) at 3.86 eV; (0/−1) at 4.41 eV; (−1/−3) at 4.88 eV. That puts (+1/0) 1.05 eV, (0/−1) 0.50 eV and (−1/−3) 0.03 eV below HSE06's conduction-band bottom.", "At a charge of +1, its nearest C (at first 1.23 Å away) moves about 0.4 Å inwards. At a charge of 0, with one unpaired electron and 73% of the atoms' spin on one N, one C and two Sr, its nearest C (at first 1.23 Å away) moves about 0.15 Å inwards. At a charge of −1, its nearest C (at first 1.23 Å away) moves about 0.2 Å inwards. At a charge of −3, one N atom nearby moves 1.0 Å, to lie between two empty sites, and then has 1 C at 1.42 Å.", "At a charge of +1, DD-RSH-CAM leaves a force of 1.6 eV/Å, net of any in the perfect cell, on an atom, so that state might gain up to some tenths of an eV by relaxing.", "That near the conduction-band bottom, and at so high a charge, (−1/−3) may not lie in the gap at all, given the error of the correction for the cell's size.", "The study in r²SCAN has these doubts, which the hybrid hasn't tested. With the Fermi level at the valence-band top, O on N's site and a distant vacancy of O together cost 1.7 eV less, so there this vacancy may turn into such a pair."]}, "run_times": {"this_property": ["Our DFT code, r²SCAN DFPT permittivity and Born charges with their ground state (6 atoms, 100 k-points, further k-points of its own for the field's response): 15 s on 4 vCPUs (AMD EPYC).", "Our DFT code, RPA@r²SCAN dielectric matrix at one q-point with its ground state (6 atoms, 4 k-points, 909 empty bands, 150 eV screening cutoff): 6 s on 16 vCPUs (Intel Xeon).", "Our DFT code, DD-RSH-CAM single point (6 atoms, 50 k-points): 12 s on 16 vCPUs (Intel Xeon).", "Our DFT code, DD-RSH-CAM's screened stand-in single point with band energies (6 atoms, 50 k-points, bands at 2 k-points): 12 s on 16 vCPUs (AMD EPYC).", "Our DFT code, r²SCAN single point (6 atoms, 100 k-points): 4 s on 4 vCPUs (AMD EPYC).", "Our DFT code, HSE06 single point with band energies (6 atoms, 50 k-points, bands at 2 k-points): 16 s on 16 vCPUs (AMD EPYC).", "Our DFT code, r²SCAN single point with band energies (6 atoms, 256 k-points, bands at 4 k-points): 6 s on 4 vCPUs (AMD EPYC).", "Our DFT code, r²SCAN DFPT Γ-point phonons, permittivity and Born charges with their ground state (6 atoms, 100 k-points, further k-points of its own for the field's response): 22 s on 4 vCPUs (AMD EPYC).", "pydefect, finite-size charge corrections, 22 runs: 2 to 3 s each on 4 vCPUs, summing to 45 s.", "Its runs, timed or not, include those on the perfect crystal, and the semilocal search for the defect's structures."]}}